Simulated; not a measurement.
{"formula": "Cs5Br4Cl", "space_group": "I4/mmm", "property": "spin–orbit splittings at the band edges", "method": {"name": "r²SCAN with spin–orbit coupling", "program": "dft", "known_error": "In our tests on 11 semiconductors with no atom heavier than tellurium, r²SCAN's split-off energies were typically 5% under the measured ones (in Carrier and Wei, arXiv:cond-mat/0403409), while its gaps are usually too narrow, and its spin splittings have had only one test against measurement (Sakano et al., arXiv:1205.3005)."}, "notes": ["The bands, and so the gap, were made self-consistent with spin–orbit coupling, with no atom moved.", "The crystal has an inversion, which with time reversal keeps every level twofold, so no band's spins are split.", "The remaining notes are on the crystal's structure and ground state.", "The gap of a halide in r²SCAN+rVV10 is typically 25 to 35% too narrow, by our tests."], "structure": {"cell": {"a": 5.07, "c": 35.805}, "sites": [["Cs", "2a", 0, 0, 0], ["Cs", "4e", 0, 0, 0.2001], ["Cs", "4e", 0, 0, 0.4026], ["Br", "4e", 0, 0, 0.0996], ["Br", "4e", 0, 0, 0.3012], ["Cl", "2b", 0, 0, 0.5]], "relaxed_in": "r²SCAN+rVV10", "starting_structure": "a calculated one from the Alexandria database"}, "values": {"r²SCAN_gap_without_the_coupling_eV": 5.01, "r²SCAN_gap_with_the_coupling_eV": 4.84, "valence_top_at": "Γ", "conduction_bottom_at": "Γ", "valence_spin_splitting_meV": 0, "valence_spin_splitting_coefficient_α_eV_Å": 0, "conduction_spin_splitting_meV": 0, "conduction_spin_splitting_coefficient_α_eV_Å": 0}, "ground_state": {"method": "r²SCAN+rVV10", "program": "dft", "energy_above_hull_meV_per_atom": 45, "magnetic_order": "none"}, "notes_on_the_results": {"notes": ["Without the coupling, neither edge is a threefold level that lies clear of the other bands, so no split-off energy is given."]}, "run_times": {"this_property": ["r²SCAN single point, 2 runs (10 atoms): 7 s (25 k-points) and 16 s (128 k-points) on 4 vCPUs (Intel Xeon).", "r²SCAN single point with band energies, 2 runs (10 atoms, 25 k-points): 15 s (bands at 13 k-points) and 21 s (bands at 29 k-points) on 4 vCPUs (Intel Xeon).", "r²SCAN+SOC single point with band energies (10 atoms, 25 k-points, with a search for the band edges over many further k-points): 12 s on 16 vCPUs (Intel Xeon).", "Together these used 7.1 vCPU-minutes."]}}